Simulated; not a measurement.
{"formula": "LiCuF5", "space_group": "C2/c", "property": "altermagnetism and spin splitting", "method": {"name": "r²SCAN", "program": "dft", "known_error": "Its classing of a given order agreed with a second analysis for all 137 antiferromagnets in our tests, and r²SCAN overstated the largest splitting by 40% in the one metal that we set against photoemission (Yang et al., arXiv:2405.12575)."}, "notes": ["These values belong to the calculated collinear order, which may well not be the real one, and another order would have others.", "The remaining notes are on the crystal's structure and ground state.", "r²SCAN can choose the wrong magnetic order, or give one to a crystal that really has none."], "caution": "The crystal's structure or ground state is in some doubt; see the notes after the results.", "structure": {"cell": {"a": 7.254, "b": 7.341, "c": 7.231, "beta": 117.02}, "sites": [["Li", "4e", 0, 0.1084, 0.25], ["Cu", "4c", 0.25, 0.25, 0], ["F", "4e", 0, 0.7144, 0.25], ["F", "8f", 0.1157, 0.2886, 0.1471], ["F", "8f", 0.1923, 0.0154, 0.99]], "relaxed_in": "r²SCAN", "starting_structure": "a calculated one from the Alexandria database"}, "values": {"is_altermagnet": true, "largest_spin_moment_within_a_sphere_μB": 0.39, "wave_type": "d", "mean_splitting_in_the_top_1_eV_of_filled_states_eV": 0.007, "mean_splitting_in_the_bottom_1_eV_of_empty_states_eV": 0.008, "largest_splitting_in_those_filled_states_eV": 0.055, "is_clearly_below_other_sorts_of_order": false, "best_other_order_less_best_altermagnet_meV_per_magnetic_atom": -0.1}, "ground_state": {"method": "r²SCAN", "program": "dft", "energy_above_hull_meV_per_atom": 68, "magnetic_order": "antiferromagnetic"}, "notes_on_the_results": {"notes": ["In the calculated order, spins are opposed in all of the Cu–Cu pairs at 3.78 Å and in half at 5.16 Å. The real crystal's pattern can be another.", "It is an altermagnet, of d-wave type. No translation or inversion takes one spin's atoms to the other's, but a twofold rotation does. So the two spins' bands are split, with a sign that changes across two surfaces through Γ. Of the orders that were searched, the best that isn't an altermagnet lies within 1 meV per Cu of it, which is too close to rank. That compares the best order of each sort on the structure and k-points of the search's rougher runs, and so leaves out what each gains by relaxing. The two oppose about the same shares of the near pairs of spins, so a list of orders by those shares may show them as one. An order that alternates from cell to cell is no altermagnet. For each of the 5 distinct ways to double the cell, the one that is most like this order was also run, with no atom moved from this order's own relaxed structure. The lowest of those, which alternates across the (1 1 −1) planes, lies within 1 meV per Cu of it, which is too close to rank. The energy that is given for the best other order counts the lowest of the doubled cells too.", "The splittings leave out spin–orbit coupling, and are between each band and the same band of the other spin at its k-point. A mean splitting is over a mesh of 1,009 k-points that is skewed to keep off the planes where symmetry allows no splitting. The largest splitting found in the top 1 eV of the filled states is 0.055 eV, between −0.99 and −0.94 eV from the valence top, at a point near k = (0.24, 0.66, −0.45). Bands are paired in order of energy, which understates a splitting where they cross. Here k is in the reciprocal axes of the conventional cell.", "The remaining notes are on the crystal's structure and ground state.", "Without a U, the gap in r²SCAN of a compound with moments on an open d shell can be several times too narrow."]}, "run_times": {"this_property": ["r²SCAN single point with band energies (14 atoms, 243 k-points, bands at 504 k-points, spin-polarised): 31 s on 16 vCPUs (Intel Xeon).", "r²SCAN single point, 9 runs (spin-polarised): from 9 s to 34 s (both of those: 28 atoms, 64 k-points) on 16 vCPUs, summing to 3.7 min.", "Together these used 67 vCPU-minutes."]}}